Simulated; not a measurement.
{"material": "amorphous Ta₀.₇Si₀.₃O₂.₃₅ on InGaAs₂", "family": "amorphous insulators on silicon, germanium and other cubic channels", "design": {"channel": "InGaAs2", "host": "Ta", "guest": "Si", "share": 0.3, "nitrogen": 0}, "what": "one cell of amorphous Ta₀.₇Si₀.₃O₂.₃₅", "formula": "Ta22O73Si9", "method": "Quenched from the melt with the learned potential PET-MAD, which also gave the vibrations, and relaxed with its cell in r²SCAN (our DFT code). The gap with vibrations is from one snapshot, so its difference from the gap at rest is noisy. A gap is at Γ. It passes over one filled level for every 20 anions, and up to as many empty ones that are spread over fewer than ten atoms. The optical permittivity is from r²SCAN in VASP.", "check_against_measurements": {"summary": "This method failed its check, against internal photoemission from one group on 12 channels and photoemission from seven groups on silicon. Between channels, a change in the insulator's conduction edge over the channel's valence edge was 0.68 eV off (root mean square), where 0.5 was allowed and predicting no change gives 0.70. A change of insulator was 0.69 eV off for electrons, against 0.64, and 0.87 for holes, against 0.92. Without silica, both were about twice as far off as predicting no change. Against internal photoemission, the conduction edges of insulators other than silica lay 0.5 eV too low on silicon, on average, and 0.5 eV too high on germanium. Barriers for holes were 0.7 eV too high on average, and Al₂O₃'s and HfO₂'s on silicon 0.9 to 2.3 eV too high. Nine of the alloy channels weren't compared, SiGe among them. The channel's gap, which the barrier for electrons subtracts, is unchecked, as are the density, the permittivity and the bonds.", "properties": {}}, "caveats": ["By our own rule, a cell is partly crystallised if its cations' strongest Bragg peak is over half a perfect crystal's. Glassy ones have 0.15 to 0.4 of it, and some lie between.", "The hybrid's gaps of these glasses can miss those of real films by about 2 eV either way. Silica's is 9.9 eV against a measured 8.9 (Afanas'ev and Stesmans, 2000)."], "quench_ps": 13.8, "partly_crystallised": false, "density_g_cm3": 5.512, "optical_permittivity_zz": 3.199, "gap_ev": {"r2scan": 4.107, "hse06": 5.238, "dielectric_dependent_pbe0": 6.619, "dielectric_dependent_pbe0_with_vibrations": 6.373}, "cations": {"Si": {"anions_around": 4.0, "median_bond_angstrom": 1.623}, "Ta": {"anions_around": 5.5, "median_bond_angstrom": 1.937}}, "largest_force_left_ev_angstrom": 0.03, "structure_from_learned_potential": {"lattice_angstrom": [[11.838, 0.0, 0.0], [0.0, 11.838, 0.0], [0.0, 0.0, 11.838]], "sites_fractional": [["Si", 0.3398, 0.732, 0.8431], ["Si", 0.9177, 0.1937, 0.336], ["O", 0.0212, 0.5575, 0.4327], ["O", 0.7956, 0.4618, 0.815], ["O", 0.8178, 0.2582, 0.888], ["O", 0.6672, 0.3215, 0.3088], ["O", 0.054, 0.1773, 0.7415], ["Ta", 0.7899, 0.4016, 0.2169], ["O", 0.9489, 0.6275, 0.7538], ["O", 0.834, 0.8428, 0.7938], ["Si", 0.265, 0.4466, 0.1601], ["O", 0.6781, 0.7666, 0.4286], ["O", 0.3845, 0.8603, 0.8675], ["O", 0.9515, 0.8984, 0.1853], ["Si", 0.8193, 0.1214, 0.8863], ["Ta", 0.0661, 0.8667, 0.0917], ["O", 0.7089, 0.5379, 0.2596], ["O", 0.5273, 0.6709, 0.2692], ["O", 0.9303, 0.7408, 0.3421], ["O", 0.5566, 0.9485, 0.4193], ["O", 0.7755, 0.9441, 0.3469], ["Ta", 0.0066, 0.474, 0.04], ["Ta", 0.4174, 0.9602, 0.4984], ["O", 0.8604, 0.249, 0.2237], ["Ta", 0.6006, 0.7075, 0.5614], ["O", 0.6558, 0.86, 0.6293], ["O", 0.3958, 0.3379, 0.5221], ["Ta", 0.6025, 0.6578, 0.8896], ["O", 0.2603, 0.713, 0.9555], ["O", 0.5995, 0.2744, 0.9007], ["O", 0.5865, 0.6952, 0.0493], ["O", 0.5644, 0.0158, 0.8398], ["O", 0.8471, 0.4116, 0.3772], ["O", 0.927, 0.8605, 0.5141], ["Ta", 0.5653, 0.1367, 0.9625], ["O", 0.4595, 0.2379, 0.3276], ["Ta", 0.0529, 0.4288, 0.3526], ["Ta", 0.2767, 0.4233, 0.5765], ["O", 0.6237, 0.6448, 0.7074], ["O", 0.8283, 0.1955, 0.4456], ["O", 0.1134, 0.7129, 0.1232], ["O", 0.7707, 0.6646, 0.9206], ["Ta", 0.1083, 0.0887, 0.8888], ["Ta", 0.9348, 0.9115, 0.3579], ["O", 0.158, 0.3931, 0.49], ["O", 0.024, 0.2734, 0.3694], ["O", 0.2576, 0.747, 0.3893], ["Ta", 0.0887, 0.3205, 0.7841], ["O", 0.1337, 0.9992, 0.0206], ["O", 0.4059, 0.1196, 0.4991], ["O", 0.278, 0.8915, 0.5625], ["O", 0.2209, 0.8663, 0.1915], ["O", 0.1574, 0.2323, 0.9179], ["Ta", 0.865, 0.4989, 0.6816], ["O", 0.3685, 0.3593, 0.1395], ["Ta", 0.9552, 0.7021, 0.4921], ["Ta", 0.7201, 0.3816, 0.9406], ["O", 0.4152, 0.7957, 0.131], ["O", 0.7213, 0.0869, 0.98], ["O", 0.6144, 0.4975, 0.918], ["Ta", 0.694, 0.9203, 0.7662], ["O", 0.9818, 0.6113, 0.9843], ["O", 0.2277, 0.0262, 0.7989], ["Ta", 0.2758, 0.7183, 0.1128], ["O", 0.5295, 0.1779, 0.1119], ["O", 0.9935, 0.406, 0.6788], ["O", 0.4561, 0.7689, 0.5453], ["O", 0.6569, 0.3636, 0.1069], ["O", 0.6222, 0.8158, 0.8608], ["Si", 0.4666, 0.2343, 0.4636], ["Ta", 0.259, 0.7358, 0.5581], ["Ta", 0.3905, 0.0042, 0.8079], ["O", 0.8389, 0.6203, 0.5675], ["O", 0.962, 0.069, 0.3313], ["O", 0.4069, 0.1231, 0.9157], ["O", 0.1014, 0.9054, 0.3698], ["O", 0.0116, 0.3924, 0.9048], ["O", 0.2763, 0.7224, 0.7251], ["O", 0.9987, 0.8268, 0.9551], ["O", 0.4437, 0.6467, 0.8569], ["O", 0.1649, 0.4491, 0.0654], ["O", 0.5944, 0.2521, 0.5078], ["Ta", 0.9042, 0.7214, 0.8717], ["Si", 0.2257, 0.8701, 0.3325], ["Si", 0.6568, 0.8786, 0.3522], ["O", 0.3118, 0.572, 0.5563], ["O", 0.8411, 0.4287, 0.0522], ["O", 0.9471, 0.0777, 0.9126], ["O", 0.9737, 0.4585, 0.2072], ["O", 0.5911, 0.5705, 0.4618], ["O", 0.1029, 0.7163, 0.5637], ["O", 0.3299, 0.9534, 0.3626], ["Ta", 0.7352, 0.3194, 0.4614], ["Si", 0.5873, 0.5622, 0.3231], ["O", 0.2283, 0.3784, 0.7239], ["O", 0.4426, 0.9921, 0.6617], ["Si", 0.5433, 0.7557, 0.1639], ["O", 0.7749, 0.0637, 0.7695], ["Ta", 0.5149, 0.3184, 0.2031], ["O", 0.3165, 0.5751, 0.1603], ["O", 0.1951, 0.4324, 0.2774], ["O", 0.5054, 0.4598, 0.2818], ["O", 0.6182, 0.8563, 0.2201], ["O", 0.7673, 0.4019, 0.594]]}, "structure_after_r2scan": {"lattice_angstrom": [[11.543, 0.18, -0.003], [0.18, 12.376, 0.018], [-0.003, 0.018, 11.393]], "sites_fractional": [["Si", 0.3375, 0.7317, 0.8423], ["Si", 0.9231, 0.191, 0.3517], ["O", 0.0172, 0.5547, 0.4355], ["O", 0.8005, 0.4678, 0.8315], ["O", 0.7961, 0.2606, 0.8468], ["O", 0.666, 0.3238, 0.3222], ["O", 0.0597, 0.1982, 0.7104], ["Ta", 0.7936, 0.3894, 0.2173], ["O", 0.9406, 0.6439, 0.7436], ["O", 0.8244, 0.8496, 0.8144], ["Si", 0.2589, 0.4482, 0.1654], ["O", 0.6786, 0.7591, 0.4173], ["O", 0.366, 0.8583, 0.8655], ["O", 0.9559, 0.9191, 0.1779], ["Si", 0.8052, 0.1285, 0.86], ["Ta", 0.075, 0.8869, 0.0825], ["O", 0.7142, 0.525, 0.2509], ["O", 0.5299, 0.6627, 0.275], ["O", 0.9417, 0.749, 0.3328], ["O", 0.5561, 0.9408, 0.4212], ["O", 0.773, 0.9374, 0.3412], ["Ta", 0.0006, 0.4714, 0.0359], ["Ta", 0.4197, 0.9797, 0.5], ["O", 0.8588, 0.2409, 0.2345], ["Ta", 0.6277, 0.69, 0.5591], ["O", 0.6666, 0.8367, 0.6273], ["O", 0.3981, 0.341, 0.5478], ["Ta", 0.61, 0.6487, 0.892], ["O", 0.2605, 0.703, 0.9594], ["O", 0.5793, 0.2717, 0.9062], ["O", 0.5875, 0.6797, 0.0539], ["O", 0.562, 0.9952, 0.8787], ["O", 0.8567, 0.4031, 0.3871], ["O", 0.9289, 0.8558, 0.5166], ["Ta", 0.5583, 0.1378, 0.9735], ["O", 0.4549, 0.2479, 0.3456], ["Ta", 0.0416, 0.4199, 0.366], ["Ta", 0.2738, 0.4336, 0.5823], ["O", 0.6732, 0.6175, 0.7118], ["O", 0.8377, 0.2044, 0.4699], ["O", 0.1102, 0.7332, 0.1354], ["O", 0.7744, 0.6711, 0.9334], ["Ta", 0.1065, 0.104, 0.8586], ["Ta", 0.9387, 0.914, 0.3607], ["O", 0.15, 0.3868, 0.5052], ["O", 0.0344, 0.2648, 0.3721], ["O", 0.2845, 0.7672, 0.3697], ["Ta", 0.0772, 0.336, 0.7655], ["O", 0.1258, 0.0116, 0.996], ["O", 0.4027, 0.1306, 0.5225], ["O", 0.3122, 0.883, 0.5651], ["O", 0.2269, 0.8845, 0.1771], ["O", 0.1519, 0.2356, 0.9036], ["Ta", 0.8352, 0.5231, 0.6871], ["O", 0.3648, 0.3614, 0.1424], ["Ta", 0.9614, 0.7023, 0.4847], ["Ta", 0.7075, 0.373, 0.9352], ["O", 0.4117, 0.7873, 0.1324], ["O", 0.7242, 0.1069, 0.9766], ["O", 0.6037, 0.4898, 0.913], ["Ta", 0.6804, 0.9114, 0.7667], ["O", 0.9849, 0.6083, 0.9846], ["O", 0.2368, 0.0378, 0.7749], ["Ta", 0.2701, 0.7128, 0.1233], ["O", 0.5264, 0.1768, 0.1286], ["O", 0.9753, 0.4288, 0.6758], ["O", 0.4703, 0.7176, 0.5624], ["O", 0.6534, 0.353, 0.1093], ["O", 0.6081, 0.7979, 0.848], ["Si", 0.4663, 0.2396, 0.4861], ["Ta", 0.2831, 0.7306, 0.5474], ["Ta", 0.3956, 0.9974, 0.8118], ["O", 0.826, 0.6353, 0.5509], ["O", 0.9568, 0.0666, 0.3523], ["O", 0.4014, 0.1199, 0.9135], ["O", 0.108, 0.9084, 0.3697], ["O", 0.0032, 0.3868, 0.9024], ["O", 0.2725, 0.7189, 0.7189], ["O", 0.0158, 0.8226, 0.9466], ["O", 0.4491, 0.6513, 0.8466], ["O", 0.162, 0.4491, 0.062], ["O", 0.5988, 0.2472, 0.5288], ["Ta", 0.9091, 0.7253, 0.8765], ["Si", 0.2362, 0.886, 0.3227], ["Si", 0.6568, 0.871, 0.3476], ["O", 0.3057, 0.5707, 0.5336], ["O", 0.8361, 0.4131, 0.0481], ["O", 0.9405, 0.0919, 0.8756], ["O", 0.9665, 0.4477, 0.2071], ["O", 0.6118, 0.5573, 0.4609], ["O", 0.1205, 0.7198, 0.5399], ["O", 0.326, 0.9781, 0.3618], ["Ta", 0.7347, 0.3209, 0.4773], ["Si", 0.5923, 0.5525, 0.32], ["O", 0.2219, 0.4056, 0.736], ["O", 0.4785, 0.9852, 0.67], ["Si", 0.5407, 0.7451, 0.1669], ["O", 0.7478, 0.0565, 0.7561], ["Ta", 0.5114, 0.3186, 0.2118], ["O", 0.3065, 0.5713, 0.1701], ["O", 0.1867, 0.4288, 0.2847], ["O", 0.5034, 0.4597, 0.2816], ["O", 0.6133, 0.8464, 0.2141], ["O", 0.752, 0.4158, 0.6033]]}, "run_times": ["r²SCAN and HSE06 on the channel's crystal in our DFT code (8 atoms): 279 s on 16 vCPUs (AMD EPYC).", "melt, quench and vibrations of the glass with PET-MAD, 6 runs (104 atoms): 1,249 to 1,874 s each on 4 vCPUs (AMD EPYC, Intel Xeon).", "r²SCAN relaxation of the glass in our DFT code, 6 runs (104 atoms): 142 to 403 s each on 16 vCPUs (AMD EPYC, Intel Xeon).", "levels of the glass in our DFT code, once with HSE06 and twice with dielectric-dependent PBE0, 6 runs (104 atoms): 232 to 567 s each on 16 vCPUs (AMD EPYC, Intel Xeon).", "melt and quench of the insulator on the channel with PET-MAD, 10 runs (244 atoms): 853 to 1,326 s each on 16 vCPUs (AMD EPYC, Intel Xeon).", "r²SCAN relaxation of the stack in our DFT code, 10 runs (244 atoms): 240 to 508 s each on 16 vCPUs (AMD EPYC, Intel Xeon)."]}